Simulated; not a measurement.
{"reaction": "[Cd(C₆H₅O₂)(H₂O)₄]⁺ ⇌ [Cd(C₆H₄O₂)(H₂O)₃] + H₂O + H⁺", "what": "Loss of a proton from Cd(II) with 1 × catecholate, at a net charge of +1", "ligand": {"name": "catecholate", "as_a_neutral_molecule": "C₆H₆O₂", "SMILES_without_its_movable_protons,_and_with_its_donors_numbered": "[O-:1]c1ccccc1[O-:2]"}, "about": "An equilibrium in water at 25 °C and infinite dilution, of the sort that decides what wet etches, cleans and polishes dissolve and keep in solution. A complex here has one central atom, and is given in its lowest form found, with whatever number of bound waters that has. Ions and ligands are crossed to fill series, so many of these species would really precipitate, polymerise or react further, or form too slowly to be seen, and none of that is considered.", "series": ["Loss of a proton from M(II) with 1 × catecholate, at a net charge of +1", "Loss of a proton from Cd(II) with 1 × L, at a net charge of +1", "Loss of a proton from Cd(II) with n × catecholate, at a net charge of +3 − 2n", "Loss of a proton from Cd(II) with 1 × catecholate, at a net charge of q"], "method": {"solvent": "There are two models of the water, both inside a continuum. The fuller one gives each solute 12 explicit outer waters, beyond any that are bound to its centre. The other has no outer waters. The continuum has no hydrogen bonds, and hydrates small or highly charged ions too weakly, so without outer waters a reaction that neutralises charge is often too favourable by many powers of ten.", "structures": "The learned potential OrbMol-v2, with a cheap continuum and corrections from DFT, searched the number of bound waters, the donors, the protons' places, the shape and the conformation. The lowest forms were then relaxed in B3LYP-D4 by PySCF, in C-PCM water with SMD's radii, with def2-SVP on H to F, def2-TZVP on heavier atoms (less the main groups' f functions), and diffuse functions on N, chalcogens and halogens. They were ranked by their free energy in ωB97M-V, the main method, less 8 kJ/mol for each bound water, which is our estimate of its gain from outer waters. The lowest was given outer waters, as were any close second and any likely form with one or two more bound waters, which may last only among outer ones. The lowest of those was then taken, by that method and the potential's vibrations, or by DFT's own where those were in doubt. It's used in every method. The model with no outer waters uses the form from which that cluster was begun, which needn't be its own lowest. Except under its clusters, a species is described below as it is with no outer waters.", "outer_waters": "The learned potential searched about 250 arrangements of the outer waters on that form, and B3LYP-D4 relaxed the whole of the likeliest cluster in which the solute keeps its protons and ligands. Its vibrations are from one-sided differences of DFT's forces, less the potential's estimate of their anharmonic error. A solute X has the chemical potential of X(H₂O)₁₂, less that of (H₂O)₁₂ at a twelfth of the liquid's concentration. One minimum so stands for the liquid's many arrangements. Bound waters may come off as it relaxes, which leaves more than 12 outer ones, and those further ones are subtracted at water's own chemical potential. The solute's conformation isn't searched again among the waters, so it may keep an inner hydrogen bond that they would really open. A free ligand, or an ion with only water's ligands, usually has the mean of two or three independent searches. Any CCSD(T) value with outer waters is ωB97M-V's, plus what CCSD(T) changes in the reaction without them, in which each proton is for this counted as H₃O⁺ less H₂O. There is none if a species has another form among the waters.", "free_energies": "All methods share the terms for nuclear motion: a rigid rotor with B3LYP-D4's unscaled harmonic vibrations, from differences of its forces, with Grimme's free-rotor entropy for modes under about 100 cm⁻¹. Small imaginary wavenumbers, which waters' nearly free turns often give, count as real. The terms include the spin's multiplicity and the symmetry number, which for a complex and its clusters is that of its donors on the nearest ideal polyhedron, halved if it's chiral and its ligand isn't. A linear complex has the whole molecule's, if that is larger. Other forms, conformers and orbital degeneracy aren't counted. Solutes are at 1 mol/L, and water is the pure liquid.", "energies": "Final energies are single points by PySCF, in the def2-TZVPD basis with density fitting, in SMD's continuum of water at 25 °C, with SMD18's radii for Br and I and at least 2 Å for each metal. Elements past Kr have def2's scalar-relativistic core potentials, and there is no other relativity, no spin–orbit coupling and no counterpoise correction. The second continuum is C-PCM, with 1.2 times the van der Waals radii (1.32 Å for H, and at least 2.4 Å for metals) and no surface tensions. The values in a vacuum are on the same structures. There most ions with two or more negative charges don't bind their last electrons, which only the basis holds in. CCSD(T) is a composite estimate of its basis limit in a vacuum, with ωB97M-V's solvation energy added: Hartree–Fock in quadruple zeta, MP2's correlation extrapolated from triple and quadruple zeta (both by PySCF), and Psi4's DLPNO-CCSD(T) less its local MP2 in triple zeta, with its normal cut-offs, but for a tight one on pairs and looser ones on triples. The bases are jun-cc-pV(n+d)Z for H, B to F and Al to Cl, cc-pwCVnZ for the d block, and aug-cc-pwCVnZ less its highest diffuse shell for the heavier p block, with core potentials from Cu on. The d block's outer cores and the heavier p block's d shells are correlated, and other cores are frozen. On 14 small reactions of ours, the local approximation was 0.014 eV (0.6% of their mean size) from canonical CCSD(T) on average, and at most 0.04 eV (3%), and bound every complex a little too weakly.", "water": "With outer waters, a water molecule's chemical potential is the step from (H₂O)₁₂ to (H₂O)₁₃, by the means of about 16 searches of each. Without them, it's that of one molecule in the continuum, at 55.34 mol/L.", "protons": "With outer waters, the proton's chemical potential is calculated, as the step from (H₂O)₁₂ to H⁺(H₂O)₁₂. Without them it isn't calculated: its hydration free energy is −1112.5 kJ/mol, which Tissandier and colleagues derived from measurements (as given by Kelly, Cramer and Truhlar, J. Phys. Chem. B 111, 408).", "properties": "Charges, spins and Wiberg's bond orders are of ωB97M-V's orbitals in SMD, in intrinsic atomic orbitals that are built on the free atoms' Hartree–Fock orbitals. The frontier levels are that calculation's too, where the lowest empty one is often a diffuse state, and the dipole is about the centre of mass.", "tests": "Of 464 species that were searched again with twice the starts, 13 came out over 14 kJ/mol lower with outer waters, which is 2.5 powers of ten in a constant, and 13 as much higher. The largest fall was 25 kJ/mol. Of 925 searches of outer waters on ions that had several, 1 ended over 25 kJ/mol above their middle one, or the lower of two. Such a stray is left out, but wouldn't be noticed in a complex with a ligand, which nearly always has only one. In 189 reactions with no outer waters, ωB97M-V/def2-QZVPPD was 2.9 kJ/mol from the main method on average (4.2% of their free energies' mean size). In 189 reactions with no outer waters, ωB97M-V by Psi4 was 0.9 kJ/mol from the main method on average (1.3% of their free energies' mean size).", "runs": "The runs below include those on rival forms, whose warnings needn't apply to the forms that are used."}, "results": [{"model": "with 12 outer waters", "equation": "[Cd(C₆H₅O₂)(H₂O)₄]⁺ ⇌ [Cd(C₆H₄O₂)(H₂O)₃] + H₂O + H⁺", "known_error": "Against 183 pKa values of complexes and oxoacids that were measured, or follow from measured constants, ωB97M-V's values with 12 outer waters were 1.6 powers of ten off on average (26% of their mean size), with a mean error of −0.3. The other methods' average misses were: PBE0-D3(BJ) 2.2, r²SCAN-D4 2.6, CCSD(T) 2.1 (on 81). Between like-charged cases that differ only in the ion or the ligand, the 1548 changes were off by 55% of their measured mean size, and 90% of the 1221 of a power of ten or more had the right sign. Within one oxidation state, the 563 changes were off by 80% of their measured mean size, and 85% of the 362 of a power of ten or more had the right sign. The check of ωB97M-V, whose marks were 2 powers of ten, 50% and 85%, was missed. For the 50 with this case's charges, the mean error was −0.1, with a standard deviation of 2.5. For the 7 with this ion, the mean error was −0.4, with a standard deviation of 1.8. Too few have this ligand to give an error for those.", "scatter": "Independent searches of one solute's outer waters scatter by about 6 kJ/mol, which here is a standard deviation of about 1.4 in the value.", "pKa": {"ωB97M-V": 7.5, "PBE0-D3(BJ)": 4.2, "r²SCAN-D4": 4.4, "CCSD(T)": 6.6}, "agreement": "The 4 methods agree in sign, and span 3.3, or 44% of ωB97M-V's value. They share the structures and the model of the water, whose errors aren't in that spread."}, {"model": "with no outer waters", "equation": "[Cd(C₆H₅O₂)(H₂O)₄]⁺ ⇌ [Cd(C₆H₄O₂)(H₂O)₃] + H₂O + H⁺", "known_error": "Against 184 pKa values of complexes and oxoacids that were measured, or follow from measured constants, ωB97M-V's values with no outer waters were 3.7 powers of ten off on average (61% of their mean size), with a mean error of −1.6. The other methods' average misses were: PBE0-D3(BJ) 3.7, r²SCAN-D4 3.6, LC-ωPBE-D3(BJ) 3.8, CCSD(T) 4.3 (on 98). Between like-charged cases that differ only in the ion or the ligand, the 1583 changes were off by 91% of their measured mean size, and 87% of the 1256 of a power of ten or more had the right sign. Within one oxidation state, the 564 changes were off by 118% of their measured mean size, and 85% of the 363 of a power of ten or more had the right sign. The check of ωB97M-V, whose marks were 2 powers of ten, 50% and 85%, was missed. For the 50 with this case's charges, the mean error was −2.6, with a standard deviation of 3.1. For the 7 with this ion, the mean error was +0.0, with a standard deviation of 1.5. Too few have this ligand to give an error for those.", "pKa": {"ωB97M-V": 7.5, "PBE0-D3(BJ)": 9.0, "r²SCAN-D4": 8.0, "LC-ωPBE-D3(BJ)": 9.9, "CCSD(T)": 8.2}, "agreement": "The 5 methods agree in sign, and span 2.4, or 32% of ωB97M-V's value. They share the structures and the model of the water, whose errors aren't in that spread.", "in_another_continuum": {"ωB97M-V in C-PCM": 8.7}}], "free_energy's_parts_kJ_per_mol": {"ωB97M-V energy in a vacuum": 1110.2, "ωB97M-V SMD solvation": 118.7, "the protons' cited hydration": -1112.5, "B3LYP-D4 nuclear motion, with spin and symmetry": -73.5, "total with no outer waters": 42.9, "ωB97M-V change to the model with outer waters": -0.1, "total with 12 outer waters": 42.8}, "second_search": {"about": "The species were searched again, with twice the starts and other random numbers, and their outer waters once more. The record's other values are the first search's.", "equation": "[Cd(C₆H₅O₂)(H₂O)₄]⁺ ⇌ [Cd(C₆H₄O₂)(H₂O)₄] + H⁺", "ωB97M-V's pKa": {"with 12 outer waters": 9.3, "with no outer waters": 11.5}, "ωB97M-V_free_energy_above_the_first_search's_form_with_no_outer_waters_kJ_per_mol": {"[Cd(C₆H₅O₂)(H₂O)₄]⁺": 2.2, "[Cd(C₆H₄O₂)(H₂O)₃]": 25.2}}, "species": [{"species": "[Cd(C₆H₅O₂)(H₂O)₄]⁺", "spin": "singlet", "coordination_number": 6, "shape": "distorted octahedral", "opposite_each_other": ["H₂O and H₂O", "H₂O and phenolic O of C₆H₅O₂", "H₂O and phenolic OH of C₆H₅O₂"], "bonds_to_the_centre": [{"donor": "phenolic O of C₆H₅O₂", "B3LYP-D4_lengths_Å": [2.182], "ωB97M-V_bond_orders": [0.19]}, {"donor": "phenolic OH of C₆H₅O₂", "B3LYP-D4_lengths_Å": [2.412], "ωB97M-V_bond_orders": [0.07]}, {"donor": "H₂O", "B3LYP-D4_lengths_Å": [2.333, 2.334, 2.376, 2.383], "ωB97M-V_bond_orders": [0.1, 0.11, 0.09, 0.09]}], "ωB97M-V_charges_e": {"Cd": 1.59, "C₆H₅O₂": -0.83, "H₂O, on average": 0.06}, "the_ligands'_movable_protons_are_on": {"phenolic O, bound to the centre": 1}, "most_positive_proton": {"on": "O", "ωB97M-V_charge_e": 0.433, "B3LYP-D4_bond_length_Å": 0.972}, "ωB97M-V_levels_eV": {"highest filled": -7.737, "lowest empty": 0.324}, "ωB97M-V_dipole_D": 17.95, "ωB97M-V_SMD_solvation_energy_kJ_per_mol": -378.3, "CCSD_T1_diagnostic": 0.0118, "B3LYP-D4_zero_point_energy_kJ_per_mol": 506.1, "symmetry_number": 1, "searched": {"relaxations by the learned potential": 176, "constitutions ranked by DFT": 22, "forms that DFT began to relax": 9}, "other_forms": [{"form": "[Cd(C₆H₅O₂)(H₂O)₅]⁺", "spin": "singlet", "shape": "octahedral", "donors": {"phenolic O of C₆H₅O₂": 1, "H₂O": 5}, "the_ligands'_movable_protons_are_on": {"phenolic O": 1}, "free_energy_above_it_with_no_outer_waters_kJ_per_mol": {"ωB97M-V": 5.6, "PBE0-D3(BJ)": 4.7, "r²SCAN-D4": 2.4, "LC-ωPBE-D3(BJ)": 9.3}}, {"form": "[Cd(C₆H₅O₂)(H₂O)₃]⁺", "spin": "singlet", "shape": "trigonal bipyramidal", "donors": {"phenolic OH of C₆H₅O₂": 1, "phenolic O of C₆H₅O₂": 1, "H₂O": 3}, "the_ligands'_movable_protons_are_on": {"phenolic O, bound to the centre": 1}, "free_energy_above_it_with_no_outer_waters_kJ_per_mol": {"ωB97M-V": 8.8, "PBE0-D3(BJ)": 6.2, "r²SCAN-D4": 12.6, "LC-ωPBE-D3(BJ)": 4.7}}], "B3LYP-D4_harmonic_wavenumbers_cm⁻¹": "78i 21i 31 35 49 55 65 66 74 81 89 114 128 137 160 185 188 223 254 257 295 299 388 390 402 415 421 468 474 477 507 518 526 576 577 612 748 758 783 869 869 946 991 1051 1101 1144 1151 1230 1287 1311 1369 1484 1523 1572 1573 1575 1579 1620 1645 3167 3171 3182 3196 3749 3750 3752 3752 3776 3825 3826 3828 3828", "B3LYP-D4_atoms_Å": "Cd 0.000 0.000 0.000; O -2.222 -0.262 -0.900; C -3.144 0.515 -0.225; C -4.491 0.537 -0.571; C -5.388 1.340 0.147; C -4.911 2.113 1.210; C -3.554 2.088 1.553; C -2.626 1.292 0.849; O -1.337 1.268 1.169; H -4.834 -0.081 -1.407; H -6.445 1.356 -0.127; H -5.597 2.745 1.780; H -3.181 2.694 2.383; O 0.603 1.671 -1.577; O 0.674 -1.520 -1.638; O -0.186 -1.846 1.496; O 2.162 0.269 0.836; H -2.619 -0.752 -1.637; H 0.610 1.320 -2.483; H -0.056 2.384 -1.590; H -0.036 -2.135 -1.887; H 1.406 -2.086 -1.342; H -1.036 -1.813 1.966; H -0.191 -2.698 1.030; H 2.506 -0.541 1.247; H 2.803 0.496 0.143", "forms_compared_with_outer_waters": {"about": "Each is from its own search, and as DFT left it. Their free energies are by ωB97M-V and the learned potential's vibrations, and are unsure by about 10 kJ/mol. ", "forms": [{"form": "[Cd(C₆H₅O₂)(H₂O)₄]⁺", "spin": "singlet", "shape": "octahedral", "donors": {"phenolic OH of C₆H₅O₂": 1, "phenolic O of C₆H₅O₂": 1, "H₂O": 4}, "the_ligands'_movable_protons_are_on": {"phenolic O, bound to the centre": 1}, "free_energy_kJ_per_mol": 0}, {"form": "[Cd(C₆H₅O₂)(H₂O)₅]⁺", "spin": "singlet", "shape": "octahedral", "donors": {"phenolic O of C₆H₅O₂": 1, "H₂O": 5}, "the_ligands'_movable_protons_are_on": {"phenolic O": 1}, "free_energy_kJ_per_mol": 10}]}, "its_clusters_with_outer_waters": [{"hydrogen_bonds_given_to_the_outer_waters": 9, "hydrogen_bonds_taken_from_them": 6, "ωB97M-V_charge_on_them_e": 0.25, "B3LYP-D4_bonds_to_the_centre_Å": {"phenolic O of C₆H₅O₂": [2.239], "phenolic OH of C₆H₅O₂": [2.389], "H₂O": [2.32, 2.333, 2.376, 2.401]}, "ωB97M-V_chemical_potential_less_that_with_no_outer_waters_kJ_per_mol": -33.3}], "the_first_cluster's_B3LYP-D4_atoms_Å": "Cd 0.000 0.000 0.000; O -2.252 -0.540 -0.585; C -3.168 0.370 -0.120; C -4.531 0.259 -0.393; C -5.430 1.207 0.114; C -4.952 2.256 0.905; C -3.585 2.362 1.186; C -2.664 1.427 0.681; O -1.353 1.523 0.930; H -4.884 -0.580 -0.998; H -6.497 1.116 -0.105; H -5.644 3.000 1.309; H -3.205 3.182 1.801; O 0.679 1.546 -1.707; O 0.560 -1.553 -1.629; O 0.009 -1.650 1.649; O 2.140 0.562 0.864; H -2.513 -0.936 -1.468; H 0.147 1.361 -2.508; H 0.422 2.426 -1.329; H 0.001 -2.368 -1.613; H 1.512 -1.824 -1.524; H -0.177 -1.248 2.542; H -0.689 -2.336 1.473; H 2.485 -0.261 1.282; H 2.708 0.697 0.066; O -0.482 -0.071 -3.698; H 0.021 -0.660 -3.085; H -0.052 -0.161 -4.562; O -5.202 -0.769 -3.816; H -5.258 -0.418 -4.719; H -5.453 -0.023 -3.248; O -1.860 -3.478 0.990; H -1.718 -3.587 0.019; H -1.722 -4.359 1.368; O 3.179 -1.986 -1.204; H 3.392 -1.043 -1.370; H 3.137 -2.064 -0.226; O 2.686 -2.033 1.557; H 3.086 -2.448 2.335; H 1.705 -2.099 1.670; O -2.708 -1.533 -2.972; H -2.029 -0.988 -3.433; H -3.590 -1.272 -3.335; O 3.295 0.809 -1.596; H 2.411 1.177 -1.836; H 3.950 1.482 -1.832; O -0.371 -0.457 4.026; H -0.326 0.521 3.845; H 0.366 -0.641 4.628; O 1.879 3.060 1.969; H 2.096 2.154 1.645; H 2.716 3.440 2.277; O -1.327 -3.530 -1.710; H -1.939 -2.978 -2.252; H -1.198 -4.355 -2.201; O -0.432 2.160 3.337; H 0.434 2.536 3.073; H -0.859 1.961 2.457; O -0.022 3.624 -0.105; H 0.734 3.643 0.518; H -0.617 2.942 0.305"}, {"species": "[Cd(C₆H₄O₂)(H₂O)₃]", "spin": "singlet", "coordination_number": 5, "shape": "distorted square pyramidal", "opposite_each_other": ["H₂O and phenolic O of C₆H₄O₂"], "bonds_to_the_centre": [{"donor": "phenolic O of C₆H₄O₂", "B3LYP-D4_lengths_Å": [2.197, 2.202], "ωB97M-V_bond_orders": [0.18, 0.18]}, {"donor": "H₂O", "B3LYP-D4_lengths_Å": [2.345, 2.346, 2.355], "ωB97M-V_bond_orders": [0.1, 0.1, 0.1]}], "ωB97M-V_charges_e": {"Cd": 1.57, "C₆H₄O₂": -1.75, "H₂O, on average": 0.06}, "most_positive_proton": {"on": "O", "ωB97M-V_charge_e": 0.433, "B3LYP-D4_bond_length_Å": 0.972}, "ωB97M-V_levels_eV": {"highest filled": -7.024, "lowest empty": 0.439}, "ωB97M-V_dipole_D": 17.59, "ωB97M-V_SMD_solvation_energy_kJ_per_mol": -228.8, "CCSD_T1_diagnostic": 0.0136, "B3LYP-D4_zero_point_energy_kJ_per_mol": 413.0, "symmetry_number": 1, "searched": {"relaxations by the learned potential": 528, "constitutions ranked by DFT": 66, "forms that DFT began to relax": 20}, "other_forms": [{"form": "[Cd(C₆H₅O₂)(OH)(H₂O)₃]", "spin": "singlet", "shape": "trigonal bipyramidal", "donors": {"phenolic O of C₆H₅O₂": 1, "H₂O": 3, "OH": 1}, "the_ligands'_movable_protons_are_on": {"phenolic O": 1}, "free_energy_above_it_with_no_outer_waters_kJ_per_mol": {"ωB97M-V": 19.6, "PBE0-D3(BJ)": 22.0, "r²SCAN-D4": 22.1, "LC-ωPBE-D3(BJ)": 22.5}}, {"form": "[Cd(C₆H₅O₂)(OH)(H₂O)]", "spin": "singlet", "shape": "seesaw", "donors": {"phenolic OH of C₆H₅O₂": 1, "phenolic O of C₆H₅O₂": 1, "OH": 1, "H₂O": 1}, "the_ligands'_movable_protons_are_on": {"phenolic O, bound to the centre": 1}, "free_energy_above_it_with_no_outer_waters_kJ_per_mol": {"ωB97M-V": 13.7, "PBE0-D3(BJ)": 12.5, "r²SCAN-D4": 20.8, "LC-ωPBE-D3(BJ)": 8.1}}], "B3LYP-D4_harmonic_wavenumbers_cm⁻¹": "29i 21 32 55 66 67 76 88 114 150 184 195 201 250 253 288 309 399 411 419 478 489 497 505 511 516 586 603 614 751 755 785 861 871 931 972 1048 1107 1141 1225 1276 1287 1338 1465 1508 1571 1574 1579 1601 1613 3150 3155 3167 3181 3748 3750 3752 3824 3825 3827", "B3LYP-D4_atoms_Å": "Cd 0.000 0.000 0.000; O 1.708 1.133 -0.790; C 1.428 2.442 -0.827; C 2.355 3.374 -1.325; C 2.074 4.749 -1.367; C 0.842 5.216 -0.905; C -0.102 4.306 -0.403; C 0.155 2.924 -0.349; O -0.752 2.066 0.133; H 3.318 2.997 -1.685; H 2.821 5.445 -1.761; H 0.606 6.284 -0.931; H -1.071 4.661 -0.039; O -1.074 -0.789 1.929; O -1.492 -1.163 -1.387; O 1.240 -1.992 0.200; H -2.274 -0.628 -1.603; H -1.468 -0.063 2.440; H 0.750 -2.763 -0.132; H -1.096 -1.386 -2.246; H -0.453 -1.218 2.541; H 2.047 -1.956 -0.339", "forms_compared_with_outer_waters": {"about": "Each is from its own search, and as DFT left it. Their free energies are by ωB97M-V and the learned potential's vibrations, and are unsure by about 10 kJ/mol. ", "forms": [{"form": "[Cd(C₆H₄O₂)(H₂O)₃]", "spin": "singlet", "shape": "trigonal bipyramidal", "donors": {"phenolic O of C₆H₄O₂": 2, "H₂O": 3}, "free_energy_kJ_per_mol": 0}, {"form": "[Cd(C₆H₅O₂)(OH)(H₂O)₅]", "spin": "singlet", "shape": "pentagonal bipyramidal", "donors": {"phenolic O of C₆H₅O₂": 1, "H₂O": 5, "OH": 1}, "the_ligands'_movable_protons_are_on": {"phenolic O": 1}, "free_energy_kJ_per_mol": 45}, {"form": "[Cd(C₆H₅O₂)(OH)(H₂O)₃]", "spin": "singlet", "shape": "trigonal bipyramidal", "donors": {"phenolic O of C₆H₅O₂": 1, "H₂O": 3, "OH": 1}, "the_ligands'_movable_protons_are_on": {"phenolic O": 1}, "free_energy_kJ_per_mol": 49}]}, "its_clusters_with_outer_waters": [{"hydrogen_bonds_given_to_the_outer_waters": 6, "hydrogen_bonds_taken_from_them": 6, "ωB97M-V_charge_on_them_e": -0.05, "B3LYP-D4_bonds_to_the_centre_Å": {"phenolic O of C₆H₄O₂": [2.222, 2.258], "H₂O": [2.262, 2.312, 2.343]}, "ωB97M-V_chemical_potential_less_that_with_no_outer_waters_kJ_per_mol": -49.5}], "the_first_cluster's_B3LYP-D4_atoms_Å": "Cd 0.000 0.000 0.000; O 1.936 1.050 0.289; C 1.783 2.357 0.566; C 2.890 3.204 0.734; C 2.728 4.563 1.036; C 1.444 5.096 1.176; C 0.326 4.266 1.009; C 0.468 2.904 0.703; O -0.608 2.108 0.536; H 3.890 2.774 0.624; H 3.609 5.200 1.162; H 1.305 6.154 1.414; H -0.685 4.670 1.116; O -0.815 -0.976 1.931; O -1.496 -0.449 -1.636; O 1.196 -1.846 -0.807; H -2.427 -0.175 -1.403; H -1.217 -0.217 2.421; H 0.661 -2.277 -1.511; H -1.478 -1.410 -1.851; H -0.071 -1.338 2.487; H 2.025 -1.465 -1.199; O 1.312 -1.965 3.194; H 2.050 -1.357 2.895; H 1.371 -2.024 4.159; O -4.274 0.004 1.703; H -3.939 -0.911 1.624; H -3.524 0.506 2.094; O -2.575 3.033 -0.960; H -3.013 3.744 -0.469; H -1.816 2.736 -0.373; O -0.865 -3.071 -2.133; H -0.984 -3.568 -2.956; H -1.012 -3.714 -1.388; O -3.868 0.608 -0.991; H -4.068 0.414 -0.045; H -3.501 1.526 -0.985; O 1.308 -3.837 1.110; H 1.297 -3.326 1.947; H 1.380 -3.138 0.421; O -2.013 1.349 2.629; H -1.895 1.907 3.412; H -1.488 1.773 1.884; O -1.184 -4.574 0.110; H -1.833 -3.960 0.517; H -0.328 -4.364 0.555; O 3.177 -0.340 2.215; H 2.714 0.199 1.514; H 3.827 -0.878 1.716; O 3.425 -0.444 -1.374; H 4.042 -0.908 -0.770; H 2.988 0.240 -0.801; O 4.923 -1.857 0.582; H 5.886 -1.767 0.660; H 4.757 -2.813 0.584; O -2.884 -2.472 0.981; H -2.976 -2.163 0.066; H -2.104 -1.973 1.329"}], "run_times": ["a search by a learned potential (OrbMol-v2, with a cheap continuum), with single points and forces by B3LYP-D4 in C-PCM water in PySCF, 3 runs (28 to 32 atoms): 939 to 1,563 s each on 8 vCPUs (AMD EPYC).", "relaxation of the likeliest forms by B3LYP-D4 in C-PCM water, in PySCF, 4 runs (31 to 32 atoms): 1,246 to 2,379 s each on 16 vCPUs (AMD EPYC, Intel Xeon).", "a search by a learned potential (OrbMol-v2, with a cheap continuum), with single points by B3LYP-D4 in C-PCM water in PySCF, 2 runs (3 to 25 atoms): 18 to 541 s each on 8 vCPUs (AMD EPYC, Intel Xeon).", "relaxation of the likeliest forms by B3LYP-D4 in C-PCM water, in PySCF (3 atoms): 17 s on 4 vCPUs (AMD EPYC).", "vibrations by B3LYP-D4 in C-PCM water, in PySCF (3 atoms): 5 s on 4 vCPUs (AMD EPYC).", "def2-TZVPD single points in PySCF, in four functionals in SMD water, and in ωB97M-V also in C-PCM and a vacuum, 15 runs (3 to 26 atoms): 11 to 1,535 s each on 4 vCPUs (AMD EPYC, Intel Xeon).", "def2-TZVPD single points in PySCF, in four functionals in SMD water, and in ωB97M-V also in C-PCM and a vacuum, 6 runs (28 to 29 atoms): 798 to 938 s each on 8 vCPUs (AMD EPYC).", "vibrations by B3LYP-D4 in C-PCM water, in PySCF, 13 runs (19 to 29 atoms): 436 to 1,309 s each on 16 vCPUs (AMD EPYC, Intel Xeon).", "a search for forms with more bound waters by a learned potential (OrbMol-v2, with a cheap continuum), with single points by B3LYP-D4 in C-PCM water in PySCF, 4 runs (31 to 32 atoms): 139 to 267 s each on 8 vCPUs (AMD EPYC).", "a search of outer waters by a learned potential (OrbMol-v2, with a cheap continuum), 11 runs (58 to 68 atoms): 1,280 to 1,996 s each on 32 vCPUs (AMD EPYC).", "relaxation with outer waters by B3LYP-D4 in C-PCM water, in PySCF, 6 runs (64 to 68 atoms): 871 to 1,410 s each on 32 vCPUs (AMD EPYC, Intel Xeon).", "def2-TZVPD single points in PySCF, in three functionals in SMD water, 11 runs (58 to 68 atoms): 944 to 1,665 s each on 32 vCPUs (AMD EPYC, Intel Xeon).", "relaxation with outer waters by B3LYP-D4 in C-PCM water, in PySCF, 5 runs (58 to 62 atoms): 661 to 1,436 s each on 16 vCPUs (AMD EPYC, Intel Xeon).", "vibrations with outer waters by B3LYP-D4 in C-PCM water, in PySCF, 13 runs (58 to 64 atoms): 1,857 to 3,613 s each on 32 vCPUs (AMD EPYC, Intel Xeon).", "relaxation of the likeliest forms by B3LYP-D4 in C-PCM water, in PySCF, 4 runs (22 to 28 atoms): 192 to 1,099 s each on 8 vCPUs (AMD EPYC).", "a search by a learned potential (OrbMol-v2, with a cheap continuum), with single points and forces by B3LYP-D4 in C-PCM water in PySCF, 2 runs (31 to 32 atoms): 786 to 1,176 s each on 16 vCPUs (AMD EPYC, Intel Xeon)."]}